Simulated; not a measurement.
{"formula": "La", "space_group": "Fm-3m", "property": "relaxed structure and formation energy", "method": {"name": "r²SCAN", "program": "dft", "known_error": "On elements in our tests, it missed measured volumes by 1.5% on average. Its competing phases and elements may have used one too. Put on one zero, their energies agreed within 0.13 meV per atom in nine of ten, but about one magnetic run in fifty ended in another state."}, "notes": ["A learned potential took the relaxation's first steps, and DFT finished it. No distortion of lower symmetry was looked for, except any that an order of spins or orbitals brings, so the crystal may be unstable against one.", "The hull is built from a list of measured and predicted phases of these elements, in the same method. Most of those were relaxed by a learned potential and then loosely by DFT, which in a few left the potential's cell as it was.", "The states at the Fermi level are averaged over about 0.1 eV.", "A real form can lie above another if it is made at high pressure or temperature. DFT can also misrank two forms, as r²SCAN puts rutile above anatase, and hcp Co above bcc."], "structure": {"cell": {"a": 5.286}, "sites": [["La", "4a", 0, 0, 0]], "relaxed_in": "r²SCAN", "before_relaxation": {"source": "a measured one from the Crystallography Open Database", "space_group": "Fm-3m", "cell": {"a": 5.304}, "sites": [["La", "4a", 0, 0, 0]]}}, "values": {"formation_energy_eV_per_atom": 0.012, "energy_above_hull_meV_per_atom": 12, "cohesive_energy_eV_per_atom": 3.92, "band_gap_eV": 0.0, "states_at_fermi_level_per_eV_per_atom": 1.97, "unenhanced_sommerfeld_coefficient_mJ_per_K2_per_mol_of_atoms": 4.64, "density_g_per_cm3": 6.25, "volume_Å3_per_atom": 36.92, "magnetic_order": "none", "dimensions_of_bonding": 3, "is_polar": false, "nearest_neighbours_Å": {"La–La": 3.74}, "neighbours": {"La": "12 La at 3.74 Å [cuboctahedron]"}}, "measured": ["Measured at an unlisted temperature: a = 5.304 Å (Farr et al., Journal of Inorganic and Nuclear Chemistry 18, 42, 1961; COD 4031654). The relaxed volume is 1.0% smaller.", "The measured Debye temperature is 140 K, in the low-temperature limit (quoted by KnowledgeDoor's Elements Handbook).", "The measured superconducting critical temperature is about 6 K (quoted by Hamlin et al., arXiv:cond-mat/0601213, 2006).", "Measured: Sommerfeld coefficient 11.3 mJ/(K²·mol of atoms) (β).", "Measured: Sommerfeld coefficient 11.5 mJ/(K²·mol of atoms) (fcc).", "Measured: band gap 0 eV (fcc, a metal, no gap).", "Measured on La (P63/mmc): cohesive energy 102 kcal/mol (300 K).", "Measured on La (P63/mmc): cohesive energy 4.47 eV per atom (atomisation enthalpy).", "Measured on La (P63/mmc): cohesive energy 4.47 eV per atom (0 K).", "Measured: density 6.19 g/cm³ (ccp, 298 K).", "Measured: density 6.17 g/cm³ (β, 293 K).", "Measured: density 6.15 g/cm³ (fcc, 293 K).", "Measured: volume 37.13 Å³/atom (diffraction).", "Measured: volume 37.30 Å³/atom (diffraction)."], "notes_on_the_results": {"notes": ["The formation energy is relative to double hcp La.", "Another structure of this formula, a measured one (COD 9008525) in space group P6_3/mmc, lies 11 meV per atom below the crystal. That structure has a formation energy of 0.000 eV per atom and 37.2 Å³ per atom, and is listed with 4 atoms in its primitive cell. On its own mesh of k-points, that structure's gap is zero in r²SCAN.", "The relaxed crystal is itself among the listed phases, one from the Materials Project, and the Materials Project or the COD lists a sample in its space group.", "No lower state came from starting with parallel spins."]}, "run_times": {"relaxation_and_ground_state": ["r²SCAN single point, 3 runs (1 atom): from 3 s (6×6×6 k-mesh, spin-polarised) to 3 s (11×11×11 k-mesh, light settings) on 4 vCPUs (AMD EPYC), summing to 9 s.", "r²SCAN relaxation, 2 runs (1 atom): 4 s (18×18×18 k-mesh, 4 steps) and 5 s (14×14×14 k-mesh, 5 steps) on 4 vCPUs (AMD EPYC).", "r²SCAN single point with band energies (1 atom, 11×11×11 k-mesh, bands at 182 k-points): 3 s on 4 vCPUs (Intel Xeon 6975P-C).", "Together these used 84 vCPU-seconds."]}}